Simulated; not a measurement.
{"formula": "Ca3Ga2N4", "space_group": "C2/c", "property": "dielectric response", "method": {"name": "r²SCAN perturbation theory, at 0 K", "program": "dft", "known_error": "In our tests against measurements, in r²SCAN, electronic permittivities of main-group and closed-shell compounds were typically 4% too high (65 crystals), and static ones under 20 were 4% off (85, mostly measured at room temperature)."}, "notes": ["The indices and the reflectance, at normal incidence, hold well below the gap and above the vibrations, and the polarisability is by Clausius and Mossotti's relation. A single permittivity is a mean over directions, and the single index and the reflectance follow from the mean electronic permittivity. The principal indices are listed lowest first, and the birefringence is their spread.", "Tensors have x along a and y in the plane of a and b, and a Born tensor is that of the atom at its site's listed position, with a row for each direction of the field. An element's sites are numbered in the structure's order.", "The listed frequencies are harmonic, at Γ and transverse, with each degenerate set given once. Stability away from Γ wasn't calculated.", "The remaining notes are on the crystal's structure and ground state.", "The gap in r²SCAN is typically 20 to 30% too narrow, by our tests."], "caution": "Some of these results are doubtful; see the notes after them.", "values": {"static_permittivity": 18.6, "electronic_permittivity": 5.68, "ionic_permittivity": 12.9, "refractive_index": 2.38, "principal_refractive_indices": [2.336, 2.385, 2.429], "birefringence": 0.094, "reflectance_below_the_gap": 0.167, "electronic_polarisability_Å3_per_formula_unit": 17.9, "static_permittivity_tensor": [[16.0, 0, -0.8], [0, 16.5, 0], [-0.8, 0, 23.3]], "electronic_permittivity_tensor": [[5.5, 0, 0.09], [0, 5.9, 0], [0.09, 0, 5.64]], "born_charges_e": [{"site": "Ca1", "mean": 2.33, "tensor": [[2.8, 0, -0.04], [0, 1.91, 0], [0.26, 0, 2.28]]}, {"site": "Ca2", "mean": 2.42, "tensor": [[2.41, 0.2, 0], [0.19, 2.65, -0.08], [-0.04, -0.14, 2.21]]}, {"site": "Ga", "mean": 2.36, "tensor": [[1.99, 0.14, 0.16], [0.35, 2.65, 0.31], [0.09, -0.07, 2.43]]}, {"site": "N1", "mean": -2.95, "tensor": [[-3.22, 0.07, 0.04], [-0.01, -3.12, -0.2], [0.06, -0.14, -2.51]]}, {"site": "N2", "mean": -3.0, "tensor": [[-2.58, 0.05, -0.17], [0, -3.14, -0.34], [-0.24, -0.32, -3.27]]}], "infrared_active_frequencies_cm-1": [125, 137, 143, 172, 177, 183, 211, 211, 225, 278, 294, 296, 319, 344, 348, 372, 404, 416, 458, 477, 546, 570, 610, 677], "permittivity_that_each_adds": [3.11, 0.03, 0.47, 0.1, 0.01, 0.19, 0.07, 0.73, 0.54, 1.5, 0.22, 0.54, 0.5, 0.37, 0.81, 0.09, 1.56, 0.29, 1.22, 0.15, 0.1, 0.02, 0.24, 0.06], "other_optical_frequencies_cm-1": [117, 127, 131, 162, 171, 184, 216, 231, 233, 248, 258, 264, 274, 299, 304, 308, 330, 366, 375, 425, 453, 496, 511, 566, 576, 618, 682], "highest_polar_longitudinal_frequency_cm-1": 707}, "structure": {"cell": {"a": 10.628, "b": 8.321, "c": 5.553, "beta": 91.19}, "sites": [["Ca", "4e", 0, 0.1016, 0.25], ["Ca", "8f", 0.1163, 0.3647, 0.5449], ["Ga", "8f", 0.203, 0.1192, 0.9054], ["N", "8f", 0.1178, 0.325, 0.0185], ["N", "8f", 0.158, 0.0812, 0.568]], "relaxed_in": "r²SCAN", "starting_structure": "a measured one from the Crystallography Open Database"}, "ground_state": {"method": "r²SCAN", "program": "dft", "energy_above_hull_meV_per_atom": 0, "magnetic_order": "none"}, "notes_on_the_results": {"notes": ["The k-mesh may be coarse for the vibrations. It wasn't refined further, since a small error in their forces would change the static permittivity by under 4%.", "Of the 12.9 that the ions add to the mean permittivity, 3.11 comes from the vibration at 125 cm⁻¹ (kinetic energy 73% Ca and 18% Ga), 1.56 from that at 404 cm⁻¹ (81% N and 16% Ga) and 1.50 from that at 278 cm⁻¹ (62% Ca, 21% Ga and 17% N). The polar vibrations' mean frequency, weighted by what each adds and taken over inverse squares, is 200 cm⁻¹.", "The lowest optical vibration's kinetic energy is 96% Ca, and the highest one's 97% N.", "The structure's symmetry forbids piezoelectricity."]}, "run_times": {"this_property": ["r²SCAN DFPT Γ-point phonons, permittivity and Born charges with their ground state (18 atoms, 72 k-points, further k-points of its own for the field's response): 47 s on 16 vCPUs (AMD EPYC)."]}}